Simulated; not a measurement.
{"formula": "Cs2Gd2Se3S", "space_group": "P3m1", "property": "refractive index and optical absorption", "method": {"name": "r²SCAN+rVV10 by independent particles, moved to HSE06's gap, without excitons, local fields, phonons or spin–orbit coupling", "program": "dft", "known_error": "We have no test on magnets, and in our tests on 54 other crystals with direct gaps over 1.2 eV, it missed the refractive index measured below the gap by 3% on average."}, "notes": ["In a magnet one shift for all transitions is crude, and those within an ion's own shell, which colour many such crystals, are missing. r²SCAN+rVV10 misplaces the f levels of Gd, so the transitions from or to them are unreliable.", "The onsets share the error of HSE06's gap. In our tests on 150 semiconductors to which it gave 1 to 4 eV, HSE06 missed the measured gap by 0.3 eV on average, and was up to about 1 eV too narrow in ionic ones.", "The remaining notes are on the crystal's structure and ground state.", "The gap in r²SCAN+rVV10 is typically 20 to 30% too narrow, by our tests.", "r²SCAN+rVV10 can choose the wrong magnetic order, or give one to a crystal that really has none."], "caution": "Some of these results are doubtful; see the notes after them.", "structure": {"cell": {"a": 4.215, "c": 16.47}, "sites": [["Cs", "1a", 0, 0, 0], ["Cs", "1b", "1/3", "2/3", 0.4928], ["Gd", "1c", "2/3", "1/3", 0.239], ["Gd", "1c", "2/3", "1/3", 0.7466], ["Se", "1a", 0, 0, 0.3358], ["Se", "1a", 0, 0, 0.6507], ["Se", "1b", "1/3", "2/3", 0.8429], ["S", "1b", "1/3", "2/3", 0.1527]], "relaxed_in": "r²SCAN+rVV10", "starting_structure": "a calculated one from the Open Quantum Materials Database"}, "values": {"refractive_index_at_long_wavelengths": 2.28, "electronic_permittivity": 5.21, "refractive_index_at_589_nm": 2.43, "refractive_index_at_589_nm_by_polarisation": {"across c": 2.46, "along c": 2.36}, "birefringence_at_long_wavelengths": 0.074, "birefringence_at_589_nm": 0.11, "abbe_number": null, "onset_of_direct_absorption_at_1_per_μm_eV": 3.17, "onset_above_band_gap_eV": 0.54, "onset_of_direct_absorption_at_10_per_μm_eV": 3.4, "direct_absorption_at_589_nm_per_μm": 0, "efficiency_of_an_ideal_solar_cell_0.5_μm_thick_by_direct_absorption_percent": 4.0}, "ground_state": {"method": "r²SCAN+rVV10", "program": "dft", "energy_above_hull_meV_per_atom": 3, "magnetic_order": "antiferromagnetic"}, "notes_on_the_results": {"notes": ["Every transition is moved up by 0.46 eV, which makes the least direct gap 2.63 eV, as in HSE06. That is also its band gap.", "The transition across r²SCAN+rVV10's least direct gap is weak: its Kane energy 2|p|²/m is 0.09 eV, as a mean over polarisations (0.14 across c and 0.00 along c). That is summed over the 2 transitions within about 0.03 eV of the lowest. The first transition at that point whose mean Kane energy is 1 eV or more lies 0.63 eV higher.", "Direct absorption that is under 1 per μm, but can still matter in a thick piece, begins at the least direct gap of 2.63 eV.", "Some polarisation reaches 1 per μm at 2.95 eV, and at 3.31 eV all of them do, a spread of 0.36 eV. By axis, it is first reached at 3.10 eV across c and 3.30 eV along c.", "Up to 10 eV, the mean ε₂, smoothed by 0.1 eV, has peaks of 5.8 at 4.1 eV, 8.1 at 6.4 eV and 7.8 at 7.3 eV.", "The mean index rises by 0.1386 from 656 to 486 nm, for an Abbe number of 10.3, which doesn't count, since the crystal absorbs at or near those wavelengths.", "Sunlight (AM1.5G) offers 4.7 mA/cm² above the band gap of 2.63 eV, of which a film 500 nm thick on a mirror, with no reflection at its front, absorbs 1.9. With only the radiative loss of a perfect absorber with that gap, a film's efficiency would be 4.0%.", "The order of its spins splits polarisations that the given structure makes alike, so the spread of the onsets is unsure, and the birefringence may owe something to that order."]}, "run_times": {"this_property": ["HSE06 single point with band energies (16 atoms, 18 k-points, bands at 5 k-points, spin-polarised): 96 s on 16 vCPUs (AMD EPYC).", "PBEsol+U single point (16 atoms, 6 k-points, spin-polarised): 12 s on 4 vCPUs (AMD EPYC).", "HSE06 single point (16 atoms, 18 k-points, spin-polarised): 35 s on 16 vCPUs (Intel Xeon).", "r²SCAN+rVV10 single point with independent-particle optics (16 atoms, 144 k-points, 244 bands, k·p interpolation between the k-points, spin-polarised): 3.6 min on 16 vCPUs (AMD EPYC).", "r²SCAN+rVV10 single point with independent-particle optics (16 atoms, 144 k-points, 1 k-point for the optics, 79 empty bands, spin-polarised): 1.8 min on 16 vCPUs (AMD EPYC).", "Together these used 2.0 vCPU-hours."]}}